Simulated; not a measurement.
{"formula": "Mg3Al2Si3O12", "space_group": "Ia-3d", "property": "relaxed structure and ground state", "method": {"name": "HSE06", "program": "VASP 6.6.1", "in_general": "The crystal is relaxed with density functional theory in VASP, a plane-wave PAW code, using HSE06, a hybrid functional with a quarter of exact exchange at short range, with spin. DFT starts from a learned potential's guess (PET-MAD or PET-OMat) where that lies near the starting structure, and from the starting structure too where the guess goes far. A few collinear magnetic orders are tried wherever a moment survives, and the relaxation keeps the starting symmetry unless such an order lowers it. All this is at 0 K, for perfectly ordered crystals, without zero-point energy, spin–orbit coupling, a Hubbard U or long-range dispersion forces. VASP gives the energies, forces and stresses, and our own optimiser moves the atoms and the cell, with the stress corrected for the finite cutoff."}, "values": {"volume_Å3_per_atom": 9.37, "density_g_per_cm3": 3.57, "formation_energy_eV_per_atom": -2.965, "magnetic_order": "none"}, "structure": {"cell": {"a": 11.444}, "sites": [["Mg", "24c", 0.125, 0, 0.25], ["Al", "16a", 0, 0, 0], ["Si", "24d", 0.375, 0, 0.25], ["O", "96h", 0.0329, 0.5502, 0.3466]], "relaxed_in": "HSE06", "starting_structure": "a measured one from the Crystallography Open Database", "before_relaxation": {"space_group": "Ia-3d", "cell": {"a": 11.454}, "sites": [["Mg", "24c", 0.125, 0, 0.25], ["Al", "16a", 0, 0, 0], ["Si", "24d", 0.375, 0, 0.25], ["O", "96h", 0.0329, 0.5503, 0.3467]]}}, "measured": ["Measured at 300 K: a = 11.454 Å (Pavese et al., American Mineralogist 80, 457, 1995; COD 9001685). The relaxed volume is 0.3% smaller. In the measured cell, the relaxed fractional coordinates put every atom within 0.01 Å of its measured place."], "notes_on_the_results": {"notes": ["Relaxed Mg₃Al₂Si₃O₁₂: space group Ia-3d, 80 atoms in the primitive cell, 9.37 Å³ per atom, 3.57 g/cm³", "Neighbours: Mg has 8 O (4 at 2.19 and 4 at 2.34 Å). Al has 6 O at 1.89 Å [AlO₆ octahedron]. Si has 4 O at 1.63 Å [SiO₄ tetrahedron, angles 100 to 115°]. O has 1 Si at 1.63 Å, 1 Al at 1.89 Å (Si–O–Al 131°) and 2 Mg at 2.19 and 2.34 Å. The shortest Mg–Si distance is 2.86 Å, Mg–Al 3.20 Å, Al–Si 3.20 Å, Mg–Mg 3.50 Å and Si–Si 3.50 Å.", "Formation energy: −2.965 eV per atom, from hcp Mg (space group P6_3/mmc), fcc Al (space group Fm-3m), Si (space group Fd-3m) and O₂ molecules.", "Magnetism: no moments.", "r²SCAN had relaxed the crystal to 9.35 Å³ per atom.", "Band gap (HSE06): no result, since the search for the band edges couldn't be completed."]}, "run_times": {"this_calculation": ["The learned potential PET-MAD, first guess at the structure, which DFT may not use (80 atoms): 13 s on 4 vCPUs (Intel Xeon).", "VASP, r²SCAN single point, 2 runs (80 atoms): 8.0 min (1 k-point) and 32 min (2×2×2 k-mesh, spin-polarised, light settings) on 4 vCPUs (AMD EPYC).", "VASP, r²SCAN single point, 2 runs (80 atoms, 3×3×3 k-mesh): 5.6 to 7.4 min each on 16 vCPUs.", "The learned potential PET-OMat, finite-difference Hessian to precondition DFT's relaxation, 2 runs (80 atoms): 11 to 14 s each on 4 vCPUs (AMD EPYC).", "VASP, r²SCAN relaxation (80 atoms, 2×2×2 k-mesh, 2 steps): 14 min on 16 vCPUs (AMD EPYC).", "VASP, HSE06 relaxation (80 atoms, 1 k-point, 3 steps): 18 min on 32 vCPUs (Intel Xeon).", "VASP, r²SCAN single point with band energies (80 atoms, 3×3×3 k-mesh, bands at 34 k-points): 28 min on 16 vCPUs (AMD EPYC).", "Together these used 27 vCPU-hours."]}}